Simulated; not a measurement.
{"material": "amorphous Hf₅₃Al₃₄Sr₁₃ oxynitride with 46% N", "nominal_atomic_percent": {"Al": 14.27, "Hf": 22.25, "N": 26.69, "O": 31.33, "Sr": 5.46}, "how_its_cells_were_made": "The learned potential PET-MAD-S 1.6 cooled 6 melts of about 98 atoms (starting temperature 4300 to 4500 K) at 94 to 99 K/ps, with its pressure corrected to DFT's, to 45% of their starting temperature, and then to 300 K in a few ps. VASP, in r²SCAN+rVV10 without spin, then relaxed each glass's atoms and volume at 0 K. Springs kept the hot anions from pairing. So fast a quench leaves more disorder than a real glass has, and the composition may really crystallise or unmix.", "cell": "Number 4 of 6. One cell's values scatter about the glass's.", "atoms_in_the_cell": {"Al": 14, "Hf": 22, "N": 26, "O": 31, "Sr": 5}, "structure": {"method": "A learned potential's quench, last relaxed in r²SCAN+rVV10 by our DFT code.", "cubic_cell_side_angstrom": 10.889, "positions_angstrom": {"Al": [[4.5, 9.24, 8.73], [4.63, 6.23, 3.59], [9.55, 2.51, 10.08], [3.76, 1.5, 1.2], [5.56, 9.38, 3.53], [9.48, 10.32, 10.02], [10.85, 10.0, 7.63], [0.97, 7.12, 6.57], [8.15, 9.72, 1.8], [2.42, 7.22, 9.41], [9.8, 3.71, 2.19], [8.31, 9.55, 6.63], [5.35, 6.3, 8.97], [4.18, 1.5, 8.79]], "Hf": [[1.93, 5.32, 2.31], [1.47, 2.84, 10.61], [10.51, 7.96, 0.69], [4.9, 2.96, 3.53], [3.26, 9.79, 6.22], [6.81, 3.99, 8.15], [7.82, 8.07, 9.15], [0.06, 0.66, 1.73], [7.59, 4.0, 4.62], [10.65, 4.75, 5.04], [5.57, 1.12, 6.31], [0.91, 1.91, 7.35], [4.77, 7.87, 0.57], [2.24, 2.21, 4.45], [2.19, 10.61, 10.17], [7.3, 6.53, 2.89], [10.17, 7.65, 3.9], [0.53, 10.42, 4.82], [7.67, 5.39, 10.79], [4.55, 4.78, 0.64], [8.27, 6.24, 6.71], [5.34, 7.33, 6.14]], "N": [[8.76, 6.04, 4.43], [5.97, 4.86, 3.57], [0.78, 6.54, 4.82], [10.47, 2.69, 0.79], [5.68, 5.62, 7.25], [3.65, 6.49, 2.0], [3.15, 8.83, 10.11], [2.37, 4.36, 0.57], [5.91, 7.61, 3.95], [4.25, 10.87, 7.73], [0.55, 1.15, 3.64], [3.95, 8.2, 7.29], [4.09, 2.37, 5.41], [1.91, 1.19, 0.78], [4.2, 0.7, 10.45], [5.84, 4.71, 9.92], [9.3, 9.42, 8.36], [8.17, 4.13, 6.52], [5.8, 8.15, 9.54], [6.28, 6.49, 1.03], [0.17, 9.93, 0.16], [1.04, 3.37, 5.93], [4.99, 2.93, 1.38], [7.97, 6.03, 8.74], [7.3, 8.06, 6.95], [5.7, 2.3, 8.04]], "O": [[0.26, 4.42, 3.09], [7.37, 0.09, 6.27], [2.55, 2.38, 8.69], [9.08, 6.98, 10.65], [8.57, 4.86, 1.66], [9.15, 3.15, 3.78], [2.97, 4.01, 3.51], [0.02, 9.46, 3.0], [0.93, 7.11, 10.38], [1.99, 0.69, 5.98], [2.24, 9.46, 4.5], [0.0, 2.96, 8.98], [9.56, 9.18, 5.26], [3.84, 6.29, 9.97], [1.03, 0.11, 8.61], [10.26, 6.27, 6.9], [6.58, 2.22, 4.52], [3.57, 1.35, 2.97], [8.87, 1.0, 9.78], [4.67, 9.27, 1.96], [1.06, 8.91, 6.79], [3.86, 6.31, 5.14], [6.98, 10.19, 2.98], [4.89, 10.1, 5.05], [10.43, 0.48, 6.53], [8.17, 9.44, 0.02], [0.51, 6.97, 2.17], [8.75, 8.06, 2.31], [8.2, 3.56, 9.86], [1.81, 6.39, 7.94], [8.97, 0.4, 1.82]], "Sr": [[2.33, 8.78, 2.38], [6.62, 1.54, 10.74], [8.51, 0.79, 4.27], [3.38, 4.53, 6.7], [10.58, 5.49, 9.08]]}}, "density": {"method": "The volume that VASP's r²SCAN+rVV10 gave after the learned potential's quench.", "known_error": "It was 4% from the measured density (root mean square) in 45 oxide glasses and dense films.", "g_per_cm3": 7.21}, "thermal_conductivity": {"method": "Calculated by the harmonic theory of Allen and Feldman, in r²SCAN+rVV10 without spin, by our plane-wave PAW DFT code. That relaxed the cell's atoms again at its volume, to 0.003 eV/Å, and found its force constants by perturbation theory, at 500 eV and Γ. They were interpolated to 4×4×4 wavevectors, with the long-ranged forces of the Born charges. A mode's diffusivity sums its couplings to the others by the heat flux, and we gave that sum's delta function a Gaussian's standard deviation of 1.2 meV, which is four spacings of the lower half of the modes. The modes have Bose–Einstein statistics, and the structure is frozen at every temperature. Anharmonicity, the long free paths of sound waves, any electrons' heat and a film's interfaces are left out.", "known_error": "It usually reads low, and it failed its check on films. For about 55 bulk oxide glasses at room temperature, it gave a median 0.8 of the measured value, and 0.65 to 1.1 for eight in ten. About a quarter of those were measured as diffusivities, which we multiplied by our own heat capacities. For 19 oxide and nitride films the median was 0.8 too, but that range was 0.5 to 1.6, and it predicted the changes between one laboratory's films no better than assuming none. In–Zn and In–Ga–Zn oxides read 0.45 to 0.75, and no oxide of Hf or Zr could be checked. Other temperatures are nearly unchecked, and the cold values can be much lower still, as Si₃N₄'s was at 100 K.", "at_300_k_w_per_m_k": 0.696, "along_x_y_and_z_at_300_k_w_per_m_k": [0.706, 0.638, 0.744], "by_temperature_w_per_m_k": {"100 K": 0.341, "150 K": 0.465, "200 K": 0.563, "250 K": 0.639, "300 K": 0.696, "400 K": 0.77, "500 K": 0.813, "600 K": 0.84}}, "dielectric_response": {"method": "Perturbation theory in r²SCAN+rVV10 by our DFT code, on a shifted 2×2×2 mesh, with the ions' part from the harmonic modes at Γ. One soft mode can dominate that part in a cell.", "known_error": "These weren't themselves checked against measurements. In 356 oxide cells both constants were a median 2% above those of a method in VASP, whose static constant erred by about 25% against measured oxides. That one was 1.6 to 1.8 times too high for five of nine films with much La or Zr, and only 0.4 to 0.6 of the four highest measured constants, those of Nb₂O₅, SrTa₂O₆, LaLuO₃ and a bismuth borate.", "electronic_dielectric_constant": 4.82, "static_dielectric_constant": 17.4, "mean_born_charges_e": {"Al": 2.78, "Hf": 4.53, "N": -2.98, "O": -2.39, "Sr": 2.6}}, "run_times": ["r²SCAN+rVV10 relaxation, perturbation theory with a field and Allen–Feldman sums in our DFT code (98 atoms): 716 s on 16 vCPUs (AMD EPYC)."]}